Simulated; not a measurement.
{"formula": "Li2Tl2NpTe4", "space_group": "C2/m", "property": "magnetic ground state among collinear orders", "method": {"name": "r²SCAN+rVV10", "program": "dft", "known_error": "On compounds of Ce, Yb and the actinides in our tests, it told rightly whether a magnet has a net moment or is an antiferromagnet in 29 of 41, and gave moments to 30 of 43 that have no magnetic order."}, "notes": ["The moments are spins alone, and a site's is that within a sphere whose radius is about 0.4 of its atom's shortest bond.", "A label such as Te1 counts that element's sites, in the structure's order.", "The values with spin–orbit coupling rest on a further run, with no atom moved and the spins started along c. All the others leave it out. A small change in an actinide's spin doesn't show that the coupling matters little.", "A partly filled 5f shell has several states in r²SCAN, and a calculation can end in one that is up to 0.1 eV per atom above the lowest, with another gap and another ranking of the magnetic orders.", "The moments on neptunium are the spins alone, without the orbital moment, which opposes the spin and is usually as large or larger. The real moments on neptunium, and their order, may be quite different, or they may vanish.", "With moments on an open 5f shell, the gap in r²SCAN+rVV10 was typically one to two thirds of HSE06's in our tests, both without spin–orbit coupling, which may narrow them.", "With spin–orbit coupling a gap in r²SCAN+rVV10 is usually too narrow, so it needn't be nearer the real one than the gap without."], "caution": "Some of these results are doubtful; see the notes after them.", "values": {"magnetic_order": "antiferromagnetic", "kind_of_order_is_decided_in_this_method": true, "net_moment_μB_per_formula_unit": 0.0, "site_moments_μB": {"Np": [3.34, -3.34], "Te1": [0.04, -0.04]}, "with_spin_orbit": {"sizes_of_spin_moments_μB": {"Np": 3.15}}, "without_it_on_the_same_k_points": {"sizes_of_spin_moments_μB": {"Np": 3.34}}, "list_of_orders": [{"order": "the ground state's order (spins opposed in all of the Np–Np pairs at 4.49 Å, all at 8.13 Å and half at 8.48 Å)", "energy_meV_per_magnetic_atom": -14.1}, {"order": "spins opposed in all of the Np–Np pairs at 4.49 Å, half at 8.13 Å and half at 8.48 Å", "energy_meV_per_magnetic_atom": -11.9}, {"order": "spins opposed in all of the Np–Np pairs at 4.49 Å, none at 8.13 Å and half at 8.48 Å", "energy_meV_per_magnetic_atom": -9.8}, {"order": "spins opposed in none of the Np–Np pairs at 4.49 Å, all at 8.13 Å and none at 8.48 Å", "energy_meV_per_magnetic_atom": -5.1}, {"order": "parallel spins", "energy_meV_per_magnetic_atom": 0}]}, "structure": {"cell": {"a": 16.26, "b": 4.499, "c": 8.136, "beta": 111.64}, "sites": [["Li", "4i", 0.3155, 0, 0.0074], ["Tl", "4i", 0.1372, 0, 0.5607], ["Np", "2a", 0, 0, 0], ["Te", "4i", 0.2018, 0, 0.1978], ["Te", "4i", 0.4865, 0, 0.2448]], "relaxed_in": "r²SCAN+rVV10", "starting_structure": "a calculated one from the Alexandria database"}, "ground_state": {"method": "r²SCAN+rVV10", "program": "dft", "energy_above_hull_meV_per_atom": 47}, "notes_on_the_results": {"notes": ["By their coarse meshes of k-points, the list's energies can be several meV off.", "Spins are opposed in all of the Np–Np pairs at 4.50 Å. The spins form alternating (1 1 −1) layers, 3.9 Å apart.", "This is the lowest state found from seven collinear starts. The list's distances and energies, per Np, are from rougher runs with fewer k-points, on the structure relaxed from parallel spins. With the two compared states relaxed and with the full k-points, this state lies 13.3 meV per Np below parallel spins. The list leaves out further states, from +70 up."]}}